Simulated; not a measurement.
{"formula": "Pd3CuAl4", "space_group": "R3", "property": "surface energy and work function", "of": {"face": "(1 0 -1 1)", "terminations": ["CuAl, with PdAl at 0.95 Å beneath it as cut", "PdAl, with PdAl at 0.97 Å and PdAl at 2.44 Å beneath it as cut"]}, "method": {"name": "r²SCAN on a slab", "program": "dft", "known_error": "In our r²SCAN tests, work functions were 0.2 eV too low on average and up to 0.7 (37 faces of 16 crystals), and five elements' mean surface energies within 21% of measurement; compounds' are untested."}, "notes": ["The surface stress is rough: in our test on one face of a metal, it went from 0.8 to 1.9 N/m with the mesh and the thickness.", "The cut breaks 17.1 Al–Al (2.98 to 2.99 Å), 17.1 Pd–Al (2.53 to 2.64 Å), 12.8 Pd–Cu (2.96 Å), 8.6 Cu–Al (2.53 to 2.57 Å) and 4.3 Pd–Pd (2.96 Å) bonds per nm², for the two new faces together.", "The slab's two sides differ, so its energy and stress are their means, and any pair of numbers is in the order of the terminations.", "The slab is bare and stoichiometric. A learned potential (PET-OMat) chose its cut and starting positions, from which r²SCAN relaxed it, with its middle held. A reconstruction may have been missed, and no other thickness was tried."], "caution": "The crystal's structure or ground state is in some doubt; see the notes after the results.", "structure": {"cell": {"a": 6.843, "c": 8.37}, "sites": [["Pd", "9b", 0.0304, 0.7607, 0], ["Cu", "3a", 0, 0, 0.5312], ["Al", "3a", 0, 0, 0.2285], ["Al", "9b", 0.1024, 0.3969, 0.4348]], "relaxed_in": "r²SCAN", "starting_structure": "a guess, made by putting other elements into another crystal's structure, and relaxing or resizing it with learned potentials", "slab": {"atoms": 24, "thickness_A": 14.5, "surface_cell": {"a": 4.84, "b": 4.84, "gamma": 90.0}}}, "values": {"mean_surface_energy_J_per_m2": 1.52, "work_function_eV": [4.33, 4.34], "mean_tensile_surface_stress_averaged_over_directions_N_per_m": 1.3, "outer_atoms_move_out_from_slab_middle_A": [{"Cu": -0.26, "Al": -0.14}, {"Al": -0.1, "Pd": -0.15}]}, "ground_state": {"method": "r²SCAN", "program": "dft", "energy_above_hull_meV_per_atom": 0, "magnetic_order": "none"}, "notes_on_the_results": {"notes": ["Another cut of this face gives 1.57 J/m², as the mean of its two sides.", "The remaining notes are on the crystal's structure and ground state.", "Learned potentials relaxed some other structures of this formula and put them higher, and DFT didn't calculate them, so one may still be lower."]}, "run_times": {"this_property": ["The learned potential PET-OMat, first guess at the structure, which DFT may not use (8 atoms): 9 s on 4 vCPUs (AMD EPYC).", "The learned potential PET-OMat, screening and relaxations of candidate slabs, 3 runs (at most 112 atoms): from 32 s (1 face) to 2.1 min (12 faces) on 16 vCPUs, summing to 3.8 min.", "r²SCAN relaxation in a fixed cell, 6 runs (24 atoms, cell with vacuum, 4 steps): from 46 s to 72 s (both of those: 48 k-points) on 16 vCPUs (Intel Xeon), summing to 5.8 min.", "r²SCAN single point, 9 runs: from 32 s (24 atoms, 96 k-points, cell with vacuum) to 1.9 min (24 atoms, 144 k-points, cell with vacuum) on 16 vCPUs, summing to 12 min.", "Together these used 5.7 vCPU-hours.", "These runs were for 6 cuts of its faces together."]}}